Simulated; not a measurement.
{"formula": "CuZn2Ga", "space_group": "Cmcm", "property": "plasma frequency and Fermi velocity", "method": {"name": "r²SCAN", "program": "The DFT code and BoltzTraP2 26.3.1", "known_error": "In our tests on 28 metals, its plasma frequencies missed the measured ones by 13% in the median and were mostly too high, most of all in the magnets Fe and FeSn, at 1.7 and 2.6 times the measured."}, "notes": ["BoltzTraP2 interpolated the bands from 333 irreducible k-points. The sums over the Fermi surface are at 300 K, without spin–orbit coupling. The plasma frequency is Drude's, unscreened. All electrons are taken to have one mean free path λ, which isn't calculated. Correlations that make electrons heavier are left out.", "The remaining notes are on the crystal's structure and ground state.", "The crystal's structure is within 0.1 Å of space group P6_3/mmc."], "values": {"plasma_frequency_eV": 6.84, "rms_fermi_velocity_1e5_m_per_s": 9.21, "resistivity_times_mean_free_path_1e-16_ohm_m2": 11.2, "lowest_plasma_frequency_eV": 5.01, "highest_plasma_frequency_eV": 7.65, "resistivity_times_mean_free_path_along_best_axis_1e-16_ohm_m2": 9.37, "resistivity_times_mean_free_path_along_worst_axis_1e-16_ohm_m2": 16.7}, "structure": {"cell": {"a": 4.18, "b": 7.2, "c": 7.657}, "sites": [["Cu", "4c", 0, 0.1653, 0.25], ["Zn", "8f", 0, 0.167, 0.5773], ["Ga", "4c", 0, 0.4993, 0.25]], "relaxed_in": "r²SCAN", "starting_structure": "a calculated one from the Alexandria database"}, "ground_state": {"method": "r²SCAN", "program": "dft", "energy_above_hull_meV_per_atom": 68, "magnetic_order": "none"}, "notes_on_the_results": {"notes": ["The plasma frequency is 7.65 eV along a, 7.53 along b and 5.01 along c, with a root mean square of 6.84. On their own k-mesh, these sums have 0.30 states per eV and atom at the Fermi level.", "The resistivity times λ is 9.37 × 10⁻¹⁶ Ω m² along a, 9.75 along b and 16.7 along c, with a harmonic mean of 11.2."]}, "run_times": {"this_property": ["r²SCAN single point with band energies (8 atoms, 384 k-points, bands at 129 k-points): 43 s on 4 vCPUs (Intel Xeon).", "r²SCAN single point with band energies, 2 runs (8 atoms, 384 k-points): 19 s (bands at 320 k-points) and 20 s (bands at 333 k-points) on 16 vCPUs (Intel Xeon).", "BoltzTraP2, band interpolation and Boltzmann transport, 2 runs (8 atoms, 7 bands): 11 s (129 irreducible k-points) and 11 s (333 irreducible k-points) on 4 vCPUs (AMD EPYC).", "Together these used 15 vCPU-minutes."]}}